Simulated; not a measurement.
{"formula": "ErVO4", "space_group": "I4_1/amd", "property": "the elastic constants, and the bulk, shear and Young's moduli", "method": {"name": "small strains, starting from the crystal as relaxed in PBE+D3", "program": "our DFT code", "run_in": "PBE+D3", "as_run": ["Our DFT code strained the relaxed crystal, in PBE+D3."], "in_general": "The cell is strained slightly along each independent direction, its atoms are relaxed, and the elastic constants are read from the stresses, in the ground state's own method and magnetic order. The moduli are Hill's means for a dense polycrystal at 0 K. They say how a perfect crystal gives at first, and nothing of when it yields or breaks. Our DFT code, VASP or ABINIT gives the forces and stresses, and our own scripts fit the constants to them. Outside our DFT code they also relax the atoms, and they correct VASP's stress for its cutoff.", "caveats": ["Our PAW files hold the 4f electrons of Er in the core, as those of a trivalent ion, so its 4f moments and levels are left out unless a method treats that shell by name."]}, "notes": ["Our DFT code strained the relaxed crystal, in PBE+D3."], "caution": "Some of these results are doubtful; see the notes after them.", "values": {"bulk_modulus_in_GPa": 141, "shear_modulus_in_GPa": 53, "Young's_modulus_in_GPa": 142}, "structure": {"origin_choice": 2, "cell": {"a": 7.083, "c": 6.249}, "sites": [["Er", "4a", 0, 0.75, 0.125], ["V", "4b", 0, 0.25, 0.375], ["O", "16h", 0, 0.064, 0.1997]], "relaxed_in": "PBE+D3", "starting_structure": "a measured one from the Crystallography Open Database"}, "notes_on_the_results": {"notes": ["Elastic constants in GPa (atoms relaxed under strains of about 1%, x along a and y in the plane of a and b): C₁₁ = 259, C₁₂ = 52.3, C₁₃ = 88.1, C₃₃ = 311, C₄₄ = 46.7, C₆₆ = 19.4.", "A polycrystal, by Hill's mean: bulk modulus 141 GPa, shear modulus 53.1 GPa, Young's modulus 142 GPa, Poisson's ratio 0.33. The crystal is so anisotropic that the mean is only a rough guide, since Reuss's and Voigt's bounds put the shear modulus between 43.6 and 62.6 GPa."]}, "run_times": {"this_calculation": ["Our DFT code, PBE+D3 relaxation in a fixed cell for the elastic constants, 4 runs (12 atoms, 5×5×5 k-mesh): from 20 s (4 steps) to 40 s (6 steps) on 4 vCPUs, summing to 1.7 min."]}}